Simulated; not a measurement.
{"formula": "CaRuBN", "space_group": "P4/nmm", "property": "orbital make-up of the electronic states", "method": {"name": "r²SCAN, with Löwdin's projections of the states", "program": "our DFT code", "known_error": "In our tests on 61 crystals, our DFT code and VASP agreed within 0.05 eV on a centre and 1 point on a share nine times in ten, but another choice of orbitals often changes a share by 10 to 60% of itself, and typically moves a centre by 0.1 eV, or by 0.3 for an early metal's d and 0.7 for a metal's p."}, "notes": ["Our DFT code projects the states on free atoms' orbitals, made orthogonal by Löwdin's method, and our own script averages over energy, so counts and shares are approximate.", "A shell's centre is the mean energy of the middle 80% of its filled states, over all its element's atoms, and its marks are the means around their 10% and 90% points. Its count includes its share of the bonds, so a formally empty shell has one too.", "What a shell has below the lowest energy that is counted, as in the 2s bands of N, O and F, is left out, so its count can be short.", "Energies are from the Fermi level, and states are counted down to −12 eV. A shell may have gaps between its marks, so its centre is a mean and needn't be a level. Weight in a distant band can pull a mark far out, and the centre too.", "Densities of states are of both spins, and are converged to about 5%, except beside narrow peaks and in dips. Those at the Fermi level are averaged over about 0.1 eV, so beside a steep edge they take in its tail.", "The rest of the states lies in shells that aren't named, such as most elements' outer s, or in no orbital, as between the atoms. Most metals' empty p shells aren't projected on, so their neighbours' counts and shares take in part of that weight.", "The empty d shell of Ca is projected on for the shares, and not for the counts.", "The d shell of Ca is wide enough to take in part of the neighbours' states, so its weight at the Fermi level can be too high.", "The remaining notes are on the crystal's structure and ground state.", "r²SCAN can give a metal moments that are too large, or that the real one lacks, and can choose the wrong order."], "caution": "The crystal's structure or ground state is in some doubt; see the notes after the results.", "values": {"filled_shells": {"Ru 4d": {"electrons_per_atom": 7.3, "centre_eV": -2.76, "lower_mark_eV": -5.8, "upper_mark_eV": -0.6}, "B 2p": {"electrons_per_atom": 2.1, "centre_eV": -4.42, "lower_mark_eV": -6.7, "upper_mark_eV": -2.3}, "N 2p": {"electrons_per_atom": 4.4, "centre_eV": -3.37, "lower_mark_eV": -5.5, "upper_mark_eV": -1.1}}, "states_at_the_fermi_level_per_eV_per_atom": 0.4, "mean_states_per_eV_per_atom_in_ranges_from_the_fermi_level": {"−1.5 to 0 eV": 0.55, "−0.3 to 0 eV": 0.39, "0 to 0.3 eV": 0.46, "0 to 1.5 eV": 0.32}, "shares_at_the_fermi_level_percent": {"Ru 4d": 76, "N 2p": 8, "B 2p": 7, "Ca 3d": 3, "the rest": 7}, "states_at_the_fermi_level_per_eV_per_atom_of_its_element": {"Ca 3d": 0.054, "Ru 4d": 1.22, "B 2p": 0.11, "N 2p": 0.12}}, "structure": {"origin_choice": 2, "cell": {"a": 3.59, "c": 8.04}, "sites": [["Ca", "2c", 0.25, 0.25, 0.3483], ["Ru", "2a", 0.75, 0.25, 0], ["B", "2c", 0.25, 0.25, 0.819], ["N", "2c", 0.25, 0.25, 0.6483]], "relaxed_in": "r²SCAN", "starting_structure": "a calculated one from the Alexandria database"}, "ground_state": {"method": "r²SCAN", "program": "our DFT code", "energy_above_hull_meV_per_atom": 102, "magnetic_order": "ferromagnetic", "kind_of_order_is_decided_in_this_method": false}, "notes_on_the_results": {"notes": ["Within 1.5 eV of the Fermi level the density of states, per eV and atom and averaged over about 0.1 eV, is highest (0.76) at the lower end of that range. Within 1.5 eV of the Fermi level it is lowest (0.15) at the upper end of that range.", "The remaining notes are on the crystal's structure and ground state.", "The magnetic order is undecided, since the lowest states are too close to rank with confidence.", "The ground state leaves out spin–orbit coupling, which is strong on Ru, and can change or remove the moments, and with them the order and any gap."]}, "run_times": {"this_property": ["Our DFT code, r²SCAN single point with density of states, 2 runs (8 atoms, 500 k-points, 2,592-point k-mesh for the density of states, spin-polarised): 26 to 27 s each on 16 vCPUs (Intel Xeon).", "Of these, the runs added for the analysis of the shells (methods run: r²SCAN) used 6.9 vCPU-minutes.", "Of these, the runs added for the analysis of the Fermi level (methods run: r²SCAN) used 7.2 vCPU-minutes.", "A calculation may also rest on runs that weren't added for it."]}}